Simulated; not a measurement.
{"formula": "MgTi2O4", "space_group": "P1", "property": "band gap and magnetic moments under pressure", "method": {"name": "r²SCAN+U (U = 1.4 eV on Ti), from cells of slightly less and more volume with the shape and atoms relaxed, at 0 K", "program": "dft", "known_error": "In our tests of r²SCAN on nine mostly stiff crystals without moments, the gap's dE/d ln V was on average 1.0 eV from the measured one and its dE/dP 7 meV per GPa, though a soft crystal's error per GPa can be many times that, and those tests say nothing of a magnet's slopes."}, "notes": ["The remaining notes are on the crystal's structure and ground state.", "r²SCAN+U can choose the wrong magnetic order, or give one to a crystal that really has none.", "A U can give moments to a compound with one d electron that really has none, as it does the metal SrVO₃, and VO₂, whose ions really pair.", "With a U, an order of the d orbitals can distort a crystal far more than it really does."], "caution": "The crystal's structure or ground state is in some doubt; see the notes after the results.", "structure": {"cell": {"a": 5.991, "b": 6.038, "c": 14.913, "alpha": 90.61, "beta": 90.02, "gamma": 119.53}, "sites": [["Mg", "1a", 0, 0, 0], ["Mg", "1a", 0.0012, 0.0057, 0.6242], ["Mg", "1a", 0.3319, 0.6663, 0.9587], ["Mg", "1a", 0.6623, 0.3349, 0.2942], ["Mg", "1a", 0.6664, 0.3395, 0.6676], ["Mg", "1a", 0.9983, 0.0063, 0.3778], ["Ti", "1a", 0.1626, 0.8267, 0.1694], ["Ti", "1a", 0.1635, 0.3302, 0.1688], ["Ti", "1a", 0.3259, 0.167, 0.8351], ["Ti", "1a", 0.3303, 0.6734, 0.3362], ["Ti", "1a", 0.3316, 0.6692, 0.7108], ["Ti", "1a", 0.501, 0.5046, 0.5025], ["Ti", "1a", 0.5079, 0.0158, 0.5033], ["Ti", "1a", 0.6629, 0.3311, 0.043], ["Ti", "1a", 0.6651, 0.8348, 0.1678], ["Ti", "1a", 0.8315, 0.1626, 0.8357], ["Ti", "1a", 0.8379, 0.6763, 0.8357], ["Ti", "1a", 0.9935, 0.5035, 0.5033], ["O", "1a", 0.0163, 0.5205, 0.2459], ["O", "1a", 0.1468, 0.8373, 0.9121], ["O", "1a", 0.1633, 0.31, 0.9144], ["O", "1a", 0.1684, 0.3651, 0.4222], ["O", "1a", 0.1896, 0.8309, 0.4201], ["O", "1a", 0.3129, 0.1427, 0.0903], ["O", "1a", 0.3347, 0.6623, 0.0919], ["O", "1a", 0.3367, 0.6827, 0.5812], ["O", "1a", 0.3563, 0.2001, 0.5795], ["O", "1a", 0.4728, 0.509, 0.2492], ["O", "1a", 0.495, 0.98, 0.2477], ["O", "1a", 0.5011, 0.0253, 0.7534], ["O", "1a", 0.5141, 0.4993, 0.7579], ["O", "1a", 0.6414, 0.8156, 0.4231], ["O", "1a", 0.6637, 0.3372, 0.4247], ["O", "1a", 0.6676, 0.3421, 0.9132], ["O", "1a", 0.6875, 0.8616, 0.9127], ["O", "1a", 0.8138, 0.1755, 0.5799], ["O", "1a", 0.8329, 0.6494, 0.5812], ["O", "1a", 0.8344, 0.6856, 0.0853], ["O", "1a", 0.8484, 0.1632, 0.0902], ["O", "1a", 0.9798, 0.4792, 0.7575], ["O", "1a", 0.9957, 0.0005, 0.2445], ["O", "1a", 0.9964, 0.9985, 0.7571]], "relaxed_in": "r²SCAN+U (U = 1.4 eV on Ti)", "starting_structure": "a calculated one from the Materials Project"}, "values": {"gap_slope_with_pressure_meV_per_GPa": -11.4, "gap_slope_with_log_volume_eV": 1.89, "least_direct_gap_slope_with_log_volume_eV": 1.78, "log_moment_slope_with_log_volume": 0.15, "hydrostatic_bulk_modulus_GPa": 166}, "ground_state": {"method": "r²SCAN+U", "program": "dft", "energy_above_hull_meV_per_atom": 23, "band_gap_eV": 0.99, "magnetic_order": "ferrimagnetic", "kind_of_order_is_decided_in_this_method": false}, "notes_on_the_results": {"notes": ["With 2% less and more volume (steps of 0.02 in ln V), and the shape and atoms relaxed, in the same magnetic order, the pressure changes by +3.46 and −3.19 GPa, which is a bulk modulus of 166 GPa. Each 1% of volume changes a by 0.38%, b by 0.36% and c by 0.29%, and the angles too.", "The r²SCAN+U gap changes by −38 meV when squeezed and by +38 meV when stretched, so dE/d ln V is 1.89 eV and dE/dP is −11.4 meV per GPa.", "The least direct gap changes by −36 meV when squeezed and by +35 meV when stretched, so its dE/d ln V is 1.78 eV and its dE/dP is −10.7 meV per GPa.", "The integral of the spin density's size, which is 0.29 μB per atom, changes by −0.30% when squeezed and by +0.30% when stretched, so d ln m/d ln V is 0.15. The net moment doesn't change.", "The remaining notes are on the crystal's structure and ground state.", "The crystal's relaxation began in space group P3m1 with 42 atoms in the primitive cell, and didn't keep that symmetry.", "The crystal lies 23 meV per atom above another structure of this formula, one from the Materials Project in space group P4_1.", "The magnetic order is undecided, since the lowest states are too close to rank with confidence."]}, "run_times": {"this_property": ["r²SCAN+U relaxation in a fixed cell, 9 runs (42 atoms, 96 k-points, spin-polarised): from 3.6 min (1 step) to 19 min (8 steps) on 16 vCPUs (AMD EPYC), summing to 1.7 h.", "r²SCAN+U single point with band energies, 3 runs (42 atoms, 96 k-points, bands at 57 k-points, spin-polarised): 2.6 to 3.3 min each on 16 vCPUs (AMD EPYC), summing to 9.0 min.", "Together these used 30 vCPU-hours."]}}